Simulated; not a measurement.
{"formula": "Ti8Nb", "space_group": "I4/mmm", "property": "relaxed structure and formation energy", "method": {"name": "r²SCAN", "program": "dft", "known_error": "On alloys and other crystals with few anions or none in our tests, it missed measured formation enthalpies by 0.05 eV per atom and volumes by 1.5% on average. Its competing phases and elements may have used any of our builds. Put on one zero, their energies agreed within 0.13 meV per atom in nine of ten, but about one magnetic run in fifty ended in another state."}, "notes": ["A learned potential took the relaxation's first steps, and DFT finished it. No distortion of lower symmetry was looked for, except any that an order of spins or orbitals brings, so the crystal may be unstable against one.", "The hull is built from a list of measured and predicted phases of these elements, in the same method. Most of those were relaxed by a learned potential and then loosely by DFT, which in a few left the potential's cell as it was.", "In our tests the cohesive energies of 22 transition metals missed by 0.4 eV per atom on average, and a compound carries its elements' errors in proportion.", "The states at the Fermi level are averaged over about 0.1 eV.", "A label such as Ti1 counts that element's sites, in the structure's order.", "The formation energy is relative to ω-Ti (lower in r²SCAN than its usual form) and bcc Nb.", "Our list of phases has no other structure of this formula, so none was compared."], "structure": {"cell": {"a": 8.764, "c": 4.084}, "sites": [["Ti", "8h", 0.3311, 0.3311, 0], ["Ti", "8i", 0.3359, 0, 0], ["Nb", "2a", 0, 0, 0]], "relaxed_in": "r²SCAN", "before_relaxation": {"source": "a calculated one from the Alexandria database", "space_group": "I4/mmm", "cell": {"a": 8.782, "c": 4.062}, "sites": [["Ti", "8h", 0.3311, 0.3311, 0], ["Ti", "8i", 0.3361, 0, 0], ["Nb", "2a", 0, 0, 0]]}}, "values": {"formation_energy_eV_per_atom": 0.094, "energy_above_hull_meV_per_atom": 94, "cohesive_energy_eV_per_atom": 4.78, "band_gap_eV": 0.0, "states_at_fermi_level_per_eV_per_atom": 1.5, "unenhanced_sommerfeld_coefficient_mJ_per_K2_per_mol_of_atoms": 3.54, "density_g_per_cm3": 5.04, "volume_Å3_per_atom": 17.43, "magnetic_order": "none", "list_of_orders": [{"order": "parallel spins (0.3 μB on Ti)", "energy_meV_per_magnetic_atom": -1.4}, {"order": "no moments", "energy_meV_per_magnetic_atom": 0}], "dimensions_of_bonding": 3, "is_polar": false, "nearest_neighbours_Å": {"Ti–Ti": 2.87, "Ti–Nb": 2.92}, "neighbours": {"Ti1": "10 Ti at 2.87 to 2.96 Å and 2 Nb at 2.92 Å [cuboctahedron]", "Ti2": "11 Ti (5 at 2.88, 2 at 2.90 and 4 at 2.92 Å) and 1 Nb at 2.94 Å [cuboctahedron]", "Nb": "12 Ti (8 at 2.92 and 4 at 2.94 Å) [cuboctahedron]"}, "lowest_mixture_of_other_formulas": [{"formula": "Ti", "share_of_atoms": 0.889}, {"formula": "Nb", "share_of_atoms": 0.111}], "energy_above_that_mixture_meV_per_atom": 94}, "notes_on_the_results": {"notes": ["This is the lowest state found from ten collinear starts. The list's distances and energies, per magnetic atom, are from rougher runs with fewer k-points, on the structure relaxed from parallel spins. With the two compared states relaxed and with the full k-points, the lowest of them loses its moments. The atoms that count as magnetic here are half of the Ti."]}, "run_times": {"relaxation_and_ground_state": ["The learned potential PET-MAD, first guess at the structure, which DFT may not use (9 atoms): 13 s on 4 vCPUs (AMD EPYC).", "r²SCAN single point, 19 runs: from 7 s (9 atoms, 192 k-points, spin-polarised, light settings) to 87 s (18 atoms, 96 k-points, spin-polarised, light settings) on 4 vCPUs, summing to 11 min.", "r²SCAN relaxation, 2 runs (9 atoms): 18 s (648 k-points, 5 steps) and 32 s (320 k-points, 6 steps) on 4 vCPUs.", "r²SCAN single point with band energies (9 atoms, 320 k-points, bands at 145 k-points): 24 s on 4 vCPUs (Intel Xeon 6975P-C).", "Together these used 48 vCPU-minutes."]}}